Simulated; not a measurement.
{"formula": "LiY3GeS7", "space_group": "P6_3", "property": "electric field gradients and quadrupole couplings", "method": {"name": "r²SCAN", "program": "dft", "known_error": "In our tests on 74 crystals, 83 quadrupole couplings of various elements lay typically 10% from the measured ones, and within 25% four times in five, though small ones can be far off."}, "notes": ["The gradients are for atoms at rest. Vzz is the tensor's principal value of largest size. A coupling is the size of eQVzz/h, for the isotope's tabulated quadrupole moment Q (Stone, IAEA, INDC(NDS)-0833, 2021). A site's number counts its element's sites in the structure's order.", "The remaining notes are on the crystal's structure and ground state.", "The gap in r²SCAN is typically 20 to 30% too narrow, by our tests."], "values": {"sites": {"Li": {"Vzz_1e21_V_per_m2": 0.0}, "Y": {"Vzz_1e21_V_per_m2": -6.03, "asymmetry": 0.3}, "Ge": {"Vzz_1e21_V_per_m2": -1.26, "asymmetry": 0.0, "isotope": "73Ge", "quadrupole_coupling_size_MHz": 5.98, "highest_NQR_line_MHz": 0.997}, "S1": {"Vzz_1e21_V_per_m2": 14.1, "asymmetry": 0.0, "isotope": "33S", "quadrupole_coupling_size_MHz": 23.7, "highest_NQR_line_MHz": 11.8}, "S2": {"Vzz_1e21_V_per_m2": -2.3, "asymmetry": 0.68, "isotope": "33S", "quadrupole_coupling_size_MHz": 3.85, "highest_NQR_line_MHz": 2.07}, "S3": {"Vzz_1e21_V_per_m2": 13.1, "asymmetry": 0.08, "isotope": "33S", "quadrupole_coupling_size_MHz": 21.9, "highest_NQR_line_MHz": 11.0}}}, "structure": {"cell": {"a": 9.752, "c": 5.941}, "sites": [["Li", "2a", 0, 0, 0], ["Y", "6c", 0.1429, 0.3605, 0.203], ["Ge", "2b", "1/3", "2/3", 0.627], ["S", "2b", "1/3", "2/3", -0.0025], ["S", "6c", 0.1021, 0.2485, 0.7716], ["S", "6c", 0.0966, 0.5734, 0.4691]], "relaxed_in": "r²SCAN", "starting_structure": "a guess, made by putting other elements into another crystal's structure, and relaxing or resizing it with learned potentials"}, "ground_state": {"method": "r²SCAN", "program": "dft", "energy_above_hull_meV_per_atom": 0, "magnetic_order": "none"}, "notes_on_the_results": {"notes": ["At Li, Vzz is under 0.005 in size, and is counted as zero."]}, "run_times": {"this_property": ["r²SCAN single point with electric field gradients (24 atoms, 112 k-points): 20 s on 16 vCPUs (Intel Xeon)."]}}